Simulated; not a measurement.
{"formula": "MnFe2O4", "space_group": "Fd-3m", "property": "the elastic constants, and the bulk, shear and Young's moduli", "method": {"name": "small strains, starting from the crystal as relaxed in optB86b-vdW", "program": "VASP 6.6.1", "run_in": "optB86b-vdW", "as_run": ["VASP strained the relaxed crystal, in optB86b-vdW."], "in_general": "The cell is strained slightly along each independent direction, its atoms are relaxed, and the elastic constants are read from the stresses, in the ground state's own method and magnetic order. The moduli are Hill's means for a dense polycrystal at 0 K. They say how a perfect crystal gives at first, and nothing of when it yields or breaks. Our DFT code, VASP or ABINIT gives the forces and stresses, and our own scripts fit the constants to them. Outside our DFT code they also relax the atoms, and they correct VASP's stress for its cutoff.", "caveats": ["The ground state's runs didn't search the filling of the open d or f shell, so a state of lower energy, perhaps with a gap, may have been missed.", "It is calculated as a normal spinel, with all the Mn on the tetrahedral sites. Real samples are partly inverted."]}, "notes": ["VASP strained the relaxed crystal, in optB86b-vdW."], "structure": {"origin_choice": 2, "cell": {"a": 8.38}, "sites": [["Mn", "8a", 0.125, 0.125, 0.125], ["Fe", "16d", 0.5, 0.5, 0.5], ["O", "32e", 0.2549, 0.2549, 0.2549]], "relaxed_in": "optB86b-vdW", "starting_structure": "a measured one from the Crystallography Open Database"}, "values": {"bulk_modulus_in_GPa": 160, "shear_modulus_in_GPa": 49, "Young's_modulus_in_GPa": 133}, "notes_on_the_results": {"notes": ["Elastic constants in GPa (atoms relaxed under strains of about 2%): C₁₁ = 204, C₁₂ = 139, C₄₄ = 64.4.", "A polycrystal, by Hill's mean: bulk modulus 160 GPa, shear modulus 48.9 GPa, Young's modulus 133 GPa, Poisson's ratio 0.36."]}, "run_times": {"this_calculation": ["The learned potential PET-OMat, finite-difference Hessian to precondition DFT's relaxation, 3 runs (14 atoms): 11 to 12 s each on 4 vCPUs (Intel Xeon), summing to 34 s.", "VASP, optB86b-vdW relaxation in a fixed cell for the elastic constants, 3 runs (14 atoms, 10×10×10 k-mesh, spin-polarised): from 13 min (3 steps) to 3.9 h (13 steps) on 16 vCPUs, summing to 5.3 h.", "Together these used 86 vCPU-hours."]}}